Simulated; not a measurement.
{"formula": "Pd2CuGa", "space_group": "I4/mmm", "property": "relaxed structure and formation energy", "method": {"name": "r²SCAN", "program": "dft", "known_error": "On alloys and other crystals with few anions or none in our tests, it missed measured formation enthalpies by 0.05 eV per atom and volumes by 1.5% on average. Its competing phases and elements may have used one too. Put on one zero, their energies agreed within 0.13 meV per atom in nine of ten, but about one magnetic run in fifty ended in another state."}, "notes": ["A learned potential took the relaxation's first steps, and DFT finished it. No distortion of lower symmetry was looked for, except any that an order of spins or orbitals brings, so the crystal may be unstable against one.", "The hull is built from a list of measured and predicted phases of these elements, in the same method. Most of those were relaxed by a learned potential and then loosely by DFT, which in a few left the potential's cell as it was.", "In our tests the cohesive energies of 22 transition metals missed by 0.4 eV per atom on average, and a compound carries its elements' errors in proportion.", "The states at the Fermi level are averaged over about 0.1 eV."], "structure": {"cell": {"a": 4.019, "c": 6.783}, "sites": [["Pd", "4d", 0, 0.5, 0.25], ["Cu", "2a", 0, 0, 0], ["Ga", "2b", 0, 0, 0.5]], "relaxed_in": "r²SCAN", "before_relaxation": {"source": "a calculated one from the Open Quantum Materials Database", "space_group": "I4/mmm", "cell": {"a": 4.049, "c": 6.901}, "sites": [["Pd", "4d", 0, 0.5, 0.25], ["Cu", "2a", 0, 0, 0], ["Ga", "2b", 0, 0, 0.5]]}}, "values": {"formation_energy_eV_per_atom": -0.495, "energy_above_hull_meV_per_atom": 0, "cohesive_energy_eV_per_atom": 4.23, "band_gap_eV": 0.0, "states_at_fermi_level_per_eV_per_atom": 0.23, "unenhanced_sommerfeld_coefficient_mJ_per_K2_per_mol_of_atoms": 0.55, "density_g_per_cm3": 10.49, "volume_Å3_per_atom": 13.69, "magnetic_order": "none", "dimensions_of_bonding": 3, "is_polar": false, "nearest_neighbours_Å": {"Pd–Cu": 2.63, "Pd–Ga": 2.63}, "neighbours": {"Pd": "4 Cu at 2.63 Å, 4 Ga at 2.63 Å and 4 Pd at 2.84 Å [cuboctahedron]", "Cu": "8 Pd at 2.63 Å and 4 Ga at 2.84 Å [cuboctahedron]", "Ga": "8 Pd at 2.63 Å and 4 Cu at 2.84 Å [cuboctahedron]"}, "lowest_mixture_of_other_formulas": [{"formula": "Pd2Ga", "space_group": "Pnma", "share_of_atoms": 0.75, "formation_energy_eV_per_atom": -0.645, "structure_is_from": "the Materials Project"}, {"formula": "Cu", "share_of_atoms": 0.25}], "energy_above_that_mixture_meV_per_atom": -12}, "notes_on_the_results": {"notes": ["The formation energy is relative to fcc Pd (ferromagnetic in r²SCAN, unlike the real metal; the moments lower it by about 10 meV per atom), fcc Cu and α-Ga.", "Another structure of this formula, one from the Materials Project in space group Fm-3m, lies 17 meV per atom above the crystal.", "The relaxed crystal is itself among the listed phases, one from OQMD.", "No lower state came from starting with parallel spins."]}, "run_times": {"relaxation_and_ground_state": ["The learned potential PET-MAD, first guess at the structure, which DFT may not use (4 atoms): 11 s on 4 vCPUs (Intel Xeon).", "r²SCAN single point, 4 runs (4 atoms): from 6 s (200 k-points, spin-polarised) to 10 s (576 k-points, spin-polarised, light settings) on 4 vCPUs (AMD EPYC), summing to 28 s.", "r²SCAN relaxation (4 atoms, 9×9×9 k-mesh, 7 steps): 15 s on 4 vCPUs (AMD EPYC).", "r²SCAN relaxation (4 atoms, 3,888 k-points, 6 steps): 13 s on 16 vCPUs (AMD EPYC).", "r²SCAN single point with band energies (4 atoms, 800 k-points, bands at 336 k-points): 11 s on 4 vCPUs (AMD EPYC).", "Together these used 7.8 vCPU-minutes."]}}